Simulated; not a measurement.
{"formula": "C8H12S2", "space_group": "Cmce", "property": "lattice thermal conductivity", "of": {"temperature_K": 300}, "method": {"name": "the phonons' Boltzmann equation with three-phonon, four-phonon and isotope scattering, and wave-like tunnelling between branches, on forces from r²SCAN+rVV10", "program": "The DFT code, phono3py 4.13 and FourPhonon 1.3, with our own scripts for the force constants", "known_error": "In our tests near 300 K, some in PBEsol, crystals that were too anharmonic for this method or had imaginary modes came out at 0.3 to 4 times the measured value."}, "notes": ["An element's sites are numbered in the order in which the structure lists them.", "Wavevectors q are in the reciprocal axes of the conventional cell.", "The remaining notes are on the crystal's structure and ground state.", "In a crystal of molecules, the gap in r²SCAN+rVV10 was typically 35 to 45% narrower than by G₀W₀ in our tests."], "caution": "Some of these results are doubtful; see the notes after them.", "structure": {"cell": {"a": 13.406, "b": 7.301, "c": 8.111}, "sites": [["C", "16g", 0.0499, 0.2437, 0.0525], ["C", "16g", 0.117, 0.114, 0.1398], ["H", "16g", 0.0769, 0.0107, 0.211], ["H", "16g", 0.0882, 0.1514, 0.4818], ["H", "16g", 0.1663, 0.1889, 0.2238], ["S", "8d", 0.2036, 0, 0]], "relaxed_in": "r²SCAN+rVV10", "starting_structure": "a measured one from the Crystallography Open Database"}, "values": {"conductivity_W_per_m_K": null}, "ground_state": {"method": "r²SCAN+rVV10", "program": "dft", "energy_above_hull_meV_per_atom": 143, "magnetic_order": "none"}, "notes_on_the_results": {"notes": ["The conductivity isn't settled, since the calculation gives its phonons a mean width of 11.3% of their frequencies, which is too wide for the method, whose limit is 8%. That width may be the method's error, since the crystal has stiff bonds, with phonons up to 3158 cm⁻¹, and where such bonds swing, as in a molecular ion, this method can overstate four-phonon scattering. Without four-phonon scattering, whose calculated rates are unsure once they are so high, the mean width would be 1.7%. The fitted force constants give no imaginary phonon.", "Much of the heat would pass by tunnelling between modes, which this method overestimates in a crystal of weakly bound layers, chains or molecules. The solution itself came to 1.85 W/(m K), as a mean over directions. That and the figures below may be far off, and count as no values. In our tests, crystals that were too anharmonic mostly came out at 0.4 to 0.9 times their measured conductivities, but CuI at 4 times. The force constants were fitted to the forces in 36 randomly displaced supercells, with Born charges found by perturbation theory with r²SCAN.", "By direction, the solution came to 1.85 W/(m K) along a, 2.35 along b and 1.36 along c. The lowest isn't settled, since much of it is tunnelling between modes, which this method overestimates across weakly bound layers or chains. The middle principal value, 1.85, may be too high, since 63% of it is tunnelling between modes, which this method overestimates across weakly bound chains or molecules.", "The heat capacity is 1.61 MJ/(m³ K). In displacements as large as classical thermal motion's, the cubic forces are 14% of the harmonic ones. The strongest bonds set that figure, which says little of a loosely held atom. Over all the modes, most of which carry little heat, the phonons' widths are on average 11.3% of their frequencies, and would be 1.7% without four-phonon scattering. Four-phonon collisions make 23% of the scattering of those that carry the heat.", "Half of the heat is carried by phonons below 45 cm⁻¹, and nine tenths below 78, in a spectrum that reaches 3158 and whose widest gap runs from 1680 to 3008. Half is carried by free paths of over 6.9 nm, in modes that hold 1.4% of the heat capacity. Half is carried by phonons that are faster than 2.0 km/s, and half by those that live longer than 3.7 ps. These medians follow whichever modes still carry the heat, so more scattering can raise them.", "By frequency, 35% of the heat is carried below 40 cm⁻¹, and from there, in steps of 20 cm⁻¹, the shares are 37, 19, 2, 1, 0, 0 and 1%, with 4% above 180. By branch, counted from the lowest at each wavevector, the first 6 carry 23, 16, 19, 3, 3 and 8%, and the other 126 together 29%.", "These are the 8 modes with the largest shares of the heat on this mesh of 90 wavevectors, each with its number of equivalent wavevectors, its frequency, speed and lifetime, and their joint share: branch 3 at q = (1/3, 0, 1/3), ×4, 45 cm⁻¹, 3.1 km/s, 6.0 ps, 8.0%; branch 2 at q = (1/3, 1/5, 0), ×4, 36 cm⁻¹, 2.7 km/s, 7.3 ps, 5.5%; branch 3 at q = (1/3, 1/5, 0), ×4, 43 cm⁻¹, 2.7 km/s, 5.6 ps, 4.0%; branch 7 at q = (0, 0, 1/3), ×2, 53 cm⁻¹, 2.5 km/s, 7.1 ps, 3.9%; branch 1 at q = (1/3, 1/5, 0), ×4, 25 cm⁻¹, 2.2 km/s, 6.7 ps, 3.4%; branch 3 at q = (0, 1/5, 0), ×2, 38 cm⁻¹, 3.9 km/s, 3.9 ps, 3.3%; branch 7 at q = (1/3, 1/5, 1/3), ×8, 65 cm⁻¹, 2.0 km/s, 2.9 ps, 3.0%; branch 2 at q = (0, 1/5, 0), ×2, 21 cm⁻¹, 2.2 km/s, 9.6 ps, 2.6%. The modes nearest Γ also stand for the longer waves that the mesh misses, so their shares, and those of the lowest frequencies, depend on the mesh. The four-phonon rates are sampled at random, so the lifetime and share of a mode that is scattered mostly that way can be far off.", "It would be 30% higher without four-phonon scattering, the same with one isotope of each element, and 1% lower by relaxation times, which treat every collision as resisting the flow. Tunnelling between modes gives 65% of it, or 1.2 W/(m K), which is left out of the shares of the heat above. Our own correction for the longest sound waves, which phono3py's mesh samples poorly, gives 7% of the conductivity. In grains of 100 nm, whose walls scatter every phonon, it is 1.79 W/(m K), or 97% as much. That includes 1.2 W/(m K) of tunnelling, which was calculated again with the walls' scattering added to the modes' widths. Of the heat in those grains, tunnelling aside, half is carried below 47 cm⁻¹ and nine tenths below 79, and the lowest three branches carry 56%. Tunnelling isn't calculated again for the mean values without four-phonon scattering and with one isotope of each element, but is held at 1.2 W/(m K).", "By the fitted force constants, the lowest optical mode at Γ is 37 cm⁻¹, with 69% of its kinetic energy on S and 25% on C (14% on C2 and 11% on C1); and the lowest mode of the waves that double the cell, at q = (0, 0, 1/2), is 34 cm⁻¹, moving the atoms mostly along a, with 55% of its kinetic energy on C (29% on C1 and 26% on C2) and 38% on S. Under 40 cm⁻¹ the fit can be off by tens of cm⁻¹, and can hide a weak instability. A mode can be low because its atoms are heavy, so these shares needn't show which atom is held most loosely.", "At 300 K its phonons are strongly damped. Heat then also shifts their frequencies, which is left out, and can change the value by a third or more. The widths and the four-phonon share may be too high, and the conductivity too low, since the crystal has stiff bonds, with phonons up to 3158 cm⁻¹, and where such bonds swing, as in a molecular ion, this method can overstate four-phonon scattering. Hydrogen's zero-point motion is large, and its effect on the force constants is left out. In our test, r²SCAN gave LiH 1.5 times its measured conductivity, and NaH 3 times a pressed pellet's.", "In its harmonic spectrum, by frozen waves, a mode at Γ or on the zone's boundary is too soft, beside the calculation's noise, to be sure of its frequency or that it's real.", "The remaining notes are on the crystal's structure and ground state.", "Its volume ends 8% smaller than in the measured structure from which it began. The calculation leaves out thermal and zero-point expansion."]}, "run_times": {"this_property": ["Drawing of randomly displaced supercells: 4 s on 4 vCPUs (AMD EPYC).", "r²SCAN+rVV10 single point, 40 runs: from 6 s (132 atoms, 2×2×2 k-mesh) to 55 s (220 atoms, 12 k-points) on 16 vCPUs, summing to 15 min.", "r²SCAN DFPT permittivity and Born charges with their ground state (44 atoms, 36 k-points, further k-points of its own for the field's response): 11 s on 16 vCPUs (Intel Xeon).", "phono3py and FourPhonon, phonon Boltzmann transport with three-phonon scattering and randomly sampled four-phonon processes, after a fit of force constants to given forces (44 atoms, 90 three-phonon q-points): 8.3 min on 16 vCPUs (AMD EPYC).", "Together these used 6.2 vCPU-hours."]}}